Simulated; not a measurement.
{"formula": "SrBi4S7", "space_group": "Cm", "property": "electronic permittivity and Born charges", "method": {"name": "HSE06 perturbation theory, with the ions held, on the structure from r²SCAN+rVV10", "program": "dft", "known_error": "In our tests of HSE06 on 19 crystals without moments, the electronic permittivity was typically 2% from the measured one, and at worst 35% too low."}, "notes": ["The indices and the reflectance, at normal incidence, hold well below the gap and above the vibrations, and the polarisability is by Clausius and Mossotti's relation. A single permittivity is a mean over directions, and the single index and the reflectance follow from the mean electronic permittivity. The principal indices are listed lowest first, and the birefringence is their spread.", "Tensors have x along a and y in the plane of a and b, and a Born tensor is that of the atom at its site's listed position, with a row for each direction of the field. An element's sites are numbered in the structure's order.", "The structure's stability wasn't tested in HSE06.", "The values leave out spin–orbit coupling.", "The remaining notes are on the crystal's structure and ground state.", "Without spin–orbit coupling, the gap in r²SCAN+rVV10 of a compound of Pb, Bi or Po can be far wider than the real one, as it is in PbTe and Bi₂Te₃.", "With spin–orbit coupling a gap in r²SCAN+rVV10 is usually too narrow, so it needn't be nearer the real one than the gap without."], "caution": "Some of these results are doubtful; see the notes after them.", "structure": {"cell": {"a": 13.95, "b": 4.025, "c": 11.572, "beta": 102.98}, "sites": [["Sr", "2a", 0, 0, 0], ["Bi", "2a", 0.1485, 0, 0.4674], ["Bi", "2a", 0.2497, 0, 0.8687], ["Bi", "2a", 0.4378, 0, 0.5933], ["Bi", "2a", 0.7695, 0, 0.198], ["S", "2a", 0.0708, 0, 0.6774], ["S", "2a", 0.1468, 0, 0.2313], ["S", "2a", 0.3769, 0, 0.0832], ["S", "2a", 0.5137, 0, 0.4023], ["S", "2a", 0.6483, 0, 0.9776], ["S", "2a", 0.808, 0, 0.4601], ["S", "2a", 0.8453, 0, 0.7809]], "relaxed_in": "r²SCAN+rVV10", "starting_structure": "a calculated one from the Alexandria database"}, "values": {"electronic_permittivity": 9.47, "refractive_index": 3.08, "principal_refractive_indices": [2.845, 3.119, 3.254], "birefringence": 0.409, "reflectance_below_the_gap": 0.26, "electronic_polarisability_Å3_per_formula_unit": 55.8, "electronic_permittivity_tensor": [[8.91, 0, -0.82], [0, 10.6, 0], [-0.82, 0, 8.91]], "born_charges_e": [{"site": "Sr", "mean": 2.6, "tensor": [[3.68, 0, 0.26], [0, 2.15, 0], [0.38, 0, 1.95]]}, {"site": "Bi1", "mean": 5.26, "tensor": [[5.86, 0, -2.39], [0, 5.95, 0], [-1.53, 0, 3.97]]}, {"site": "Bi2", "mean": 5.05, "tensor": [[3.58, 0, 0.15], [0, 6.16, 0], [0.17, 0, 5.41]]}, {"site": "Bi3", "mean": 5.54, "tensor": [[5.82, 0, -0.13], [0, 7.09, 0], [0.25, 0, 3.71]]}, {"site": "Bi4", "mean": 4.82, "tensor": [[2.64, 0, -0.38], [0, 5.51, 0], [-1.5, 0, 6.31]]}, {"site": "S1", "mean": -3.6, "tensor": [[-3.91, 0, 0.06], [0, -3.44, 0], [-0.82, 0, -3.46]]}, {"site": "S2", "mean": -2.98, "tensor": [[-2.13, 0, 1.08], [0, -3.49, 0], [1.17, 0, -3.32]]}, {"site": "S3", "mean": -3.03, "tensor": [[-2.67, 0, 0.33], [0, -3.02, 0], [0.27, 0, -3.41]]}, {"site": "S4", "mean": -2.95, "tensor": [[-3.37, 0, 0.5], [0, -3.76, 0], [0.8, 0, -1.7]]}, {"site": "S5", "mean": -3.29, "tensor": [[-2.69, 0, 0.75], [0, -3.54, 0], [0.25, 0, -3.62]]}, {"site": "S6", "mean": -4.15, "tensor": [[-4.17, 0, -1.18], [0, -4.97, 0], [-0.77, 0, -3.29]]}, {"site": "S7", "mean": -3.27, "tensor": [[-2.64, 0, 0.95], [0, -4.63, 0], [1.32, 0, -2.55]]}]}, "ground_state": {"method": "r²SCAN+rVV10", "program": "dft", "energy_above_hull_meV_per_atom": 36, "magnetic_order": "none"}, "notes_on_the_results": {"notes": ["Where the gap without exact exchange is narrow or closed, as it is here, HSE06's electronic permittivity can be far off. In our test on PbS, as HSE06 relaxed it, it was 24% too low.", "The remaining notes are on the crystal's structure and ground state.", "In a separate calculation of its elastic constants at 0 K, a strain lowered the structure's energy, so it came out mechanically unstable. These values are for it undistorted."]}, "run_times": {"this_property": ["HSE06 single point (12 atoms, 36 k-points): 28 s on 16 vCPUs (AMD EPYC).", "HSE06 DFPT permittivity and Born charges with their ground state (12 atoms, 36 k-points, further k-points of its own for the field's response): 5.7 min on 32 vCPUs (AMD EPYC).", "Together these used 3.2 vCPU-hours."]}}